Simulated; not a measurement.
{"formula": "Li4Yb3Si2N6", "space_group": "C2/m", "property": "band gap", "method": {"name": "HSE06, without phonons or spin–orbit coupling, but for the values that name the coupling", "program": "dft", "known_error": "In our tests on two compounds of divalent ytterbium, HSE06's gap without spin–orbit coupling was 0.3 and 0.85 eV narrower than the measured one."}, "notes": ["HSE06's band edges were sought on its k-mesh, at points where the ground state's bands lie at or near their edges, and where its own levels pointed to a narrower gap. So a place that symmetry doesn't fix is usually taken from those bands, and is only rough.", "The change that spin–orbit coupling makes to the gap is from HSE06 made self-consistent with it.", "HSE06 puts ytterbium's filled 4f levels too high, so a gap that starts from them is too narrow, and far too narrow with the coupling.", "Coordinates of k are in the reciprocal axes of the conventional cell.", "The remaining notes are on the crystal's structure and ground state.", "r²SCAN binds trivalent Yb too weakly, by about 0.6 eV for each Yb atom beyond its usual error, and divalent YbCl₂ by 0.4, in our tests against measurement."], "caution": "The crystal's structure or ground state is in some doubt; see the notes after the results.", "structure": {"cell": {"a": 5.769, "b": 9.701, "c": 5.944, "beta": 90.24}, "sites": [["Li", "8j", 0.1393, 0.3235, 0.8747], ["Yb", "2a", 0, 0, 0], ["Yb", "4h", 0, 0.1815, 0.5], ["Si", "4i", 0.3822, 0, 0.6697], ["N", "4i", 0.3059, 0, 0.367], ["N", "8j", 0.212, 0.3498, 0.2095]], "relaxed_in": "r²SCAN", "starting_structure": "a guess, made by putting other elements into another crystal's structure, and relaxing or resizing it with learned potentials"}, "values": {"band_gap_eV": 1.59, "gap_type": "indirect", "valence_top_at": "near k = (0.55, 0, −0.5)", "conduction_bottom_at": "zone-boundary point k = (0, 1, 0)", "least_direct_gap_eV": 1.66, "least_direct_gap_at": "zone-boundary point k = (0, 1, 0)", "band_gap_with_spin_orbit_eV": 1.09, "least_direct_gap_with_spin_orbit_eV": 1.16}, "ground_state": {"method": "r²SCAN", "program": "dft", "energy_above_hull_meV_per_atom": 101, "band_gap_eV": 0.0, "band_gap_with_spin_orbit_eV": 0.0, "magnetic_order": "none"}, "notes_on_the_results": {"notes": ["The structure was relaxed as a metal's, since r²SCAN leaves it no gap.", "The remaining notes are on the crystal's structure and ground state.", "r²SCAN puts ytterbium's filled 4f states too high, which often closes a gap. In that functional the crystal's electrons nearly fill whole bands, so the real one may well be a semiconductor.", "Spin–orbit coupling takes the ground state's density of states at the Fermi level from 0.09 to 0.85 per eV per atom. So large a change may come from a sharp peak, and is then unreliable."]}, "run_times": {"this_property": ["HSE06 single point with band energies, 2 runs (15 atoms): 3.4 min (90 k-points, bands at 9 k-points) and 3.6 min (63 k-points, bands at 10 k-points) on 16 vCPUs (Intel Xeon).", "HSE06+SOC single point with band energies (15 atoms, 63 k-points, bands at 2 k-points): 13 min on 16 vCPUs (Intel Xeon).", "Together these used 5.4 vCPU-hours."]}}